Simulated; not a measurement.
{"formula": "Sr3Ti2VO9", "space_group": "C2/m", "property": "refractive index and optical absorption", "method": {"name": "r²SCAN+U by independent particles, moved to HSE06's gap, without excitons, local fields, phonons or spin–orbit coupling", "program": "dft", "known_error": "We have no test on magnets, and in our tests on 54 other crystals with direct gaps over 1.2 eV, it missed the refractive index measured below the gap by 3% on average."}, "notes": ["HSE06 can hold up moments and open a false gap in a compound that is really a metal, as many with one d electron or a mixed valence are.", "The onsets share the error of HSE06's gap. In our tests on seven magnetic oxides of Ti or V, HSE06's gap was 0.9 to 2.2 eV wider than the measured one.", "The remaining notes are on the crystal's structure and ground state.", "r²SCAN+U can choose the wrong magnetic order, or give one to a crystal that really has none.", "A U can give moments to a compound with one d electron that really has none, as it does the metal SrVO₃, and VO₂, whose ions really pair.", "With a U, an order of the d orbitals can distort a crystal far more than it really does."], "caution": "Some of these results are doubtful; see the notes after them.", "structure": {"cell": {"a": 9.503, "b": 5.532, "c": 6.745, "beta": 90.78}, "sites": [["Sr", "2a", 0, 0, 0], ["Sr", "4i", 0.3334, 0, 0.334], ["Ti", "4i", 0.3347, 0, 0.8319], ["V", "2c", 0, 0, 0.5], ["O", "2b", 0, 0.5, 0], ["O", "4e", 0.25, 0.25, 0], ["O", "4i", 0.1558, 0, 0.6672], ["O", "8j", 0.089, 0.2518, 0.3361]], "relaxed_in": "r²SCAN+U (U = 1.4 eV on Ti and 1 eV on V)", "starting_structure": "a calculated one from the Alexandria database"}, "values": {"refractive_index_at_long_wavelengths": 2.23, "electronic_permittivity": 4.96, "refractive_index_at_589_nm": 2.32, "refractive_index_at_589_nm_by_polarisation": {"at 48° from b": 2.3, "at 42° from b": 2.31, "at 44° from a": 2.34}, "birefringence_at_long_wavelengths": 0.036, "birefringence_at_589_nm": 0.038, "abbe_number": null, "onset_of_direct_absorption_at_1_per_μm_eV": 3.6, "onset_above_band_gap_eV": 1.45, "onset_of_direct_absorption_at_10_per_μm_eV": 3.64, "direct_absorption_at_589_nm_per_μm": 0, "efficiency_of_an_ideal_solar_cell_0.5_μm_thick_by_direct_absorption_percent": 1.5}, "ground_state": {"method": "r²SCAN+U", "program": "dft", "energy_above_hull_meV_per_atom": 3, "magnetic_order": "antiferromagnetic"}, "notes_on_the_results": {"notes": ["Every transition is moved up by 1.38 eV, which makes the least direct gap 2.16 eV, as in HSE06. That is also its band gap, to within 0.02 eV.", "The transition across r²SCAN+U's least direct gap is forbidden or nearly so: its Kane energy 2|p|²/m is under 0.01 eV. The first transition at that point whose mean Kane energy is 1 eV or more lies 1.71 eV higher.", "Direct absorption that is under 1 per μm, but can still matter in a thick piece, begins at the least direct gap of 2.16 eV.", "The polarisations' onsets lie close together: their spread, from where one reaches 1 per μm to where all do, is 0.05 eV.", "Up to 9 eV, the mean ε₂, smoothed, has peaks of 2.3 at 3.8 eV and 8.2 at 6.3 eV.", "The mean index rises by 0.0780 from 656 to 486 nm, for an Abbe number of 16.9, which doesn't count, since the crystal absorbs at or near those wavelengths.", "Sunlight (AM1.5G) offers 11.6 mA/cm² above the band gap of 2.14 eV, of which a film 500 nm thick on a mirror, with no reflection at its front, absorbs 0.9. With only the radiative loss of a perfect absorber with that gap, a film's efficiency would be 1.5%. That is as uncertain as the absorption near the edge.", "The shift exceeds the gap that it corrects, so the strength of the absorption near the edge is uncertain. Where that absorption is strong, the index is uncertain too, even at long wavelengths. In a magnet one shift for all transitions is crude, and those within an ion's own shell, which colour many such crystals, are missing.", "The remaining notes are on the crystal's structure and ground state.", "The crystal's relaxation began in space group P-3m1 with 15 atoms in the primitive cell, and didn't keep that symmetry."]}, "run_times": {"this_property": ["HSE06 single point with band energies (30 atoms, 24 k-points, bands at 9 k-points, spin-polarised): 2.0 min on 16 vCPUs (AMD EPYC).", "r²SCAN+U single point with independent-particle optics, 2 runs (30 atoms, 128 k-points, spin-polarised): 89 s (1 k-point for the optics, 98 empty bands) and 3.4 h (141 empty bands) on 16 vCPUs (AMD EPYC).", "Together these used 55 vCPU-hours."]}}